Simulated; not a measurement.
{"formula": "Pt5SnP", "space_group": "P4/mmm", "property": "phonon-limited electrical resistivity", "method": {"name": "Harmonic phonons and their coupling to the electrons by linear response in PBEsol, with spin–orbit coupling, and then the Boltzmann equation, whose result our own script scales to the converged plasma energy", "program": "dft", "known_error": "In our tests on 16 heavy metals it gave 0.6 to 1.3 times the measured resistivities, and typically 0.85 times."}, "notes": ["The mesh of phonons stands for a supercell 12 Å wide. The electrons' smearing of 0.4 eV, with which the phonons were calculated, can hide a weak charge-density wave. For the sums over the Fermi surface, the phonons and their coupling were interpolated onto a much denser mesh.", "The resistivity that is given without an axis is the inverse of the conductivity's mean over directions, the mean free path is a mean too, and the plasma energy a root mean square.", "In our tests on 19 superconductors, which were without spin–orbit coupling, λ in PBEsol missed the value inferred from experiment by a factor of 1.4 on average.", "It's in PBEsol since we don't run r²SCAN's linear response with spin–orbit coupling."], "caution": "Some of these results are doubtful; see the notes after them.", "structure": {"cell": {"a": 3.956, "c": 7.11}, "sites": [["Pt", "1a", 0, 0, 0], ["Pt", "4i", 0, 0.5, 0.2997], ["Sn", "1c", 0.5, 0.5, 0], ["P", "1b", 0, 0, 0.5]], "relaxed_in": "r²SCAN", "starting_structure": "a calculated one from the Materials Project"}, "values": {"resistivity_300K_microohm_cm": 39, "resistivity_by_axis_300K_microohm_cm": {"a": 43, "c": 32}, "resistivity_rise_300K_percent_per_K": 0.35, "resistivity_77K_microohm_cm": 8.1, "resistivity_of_8nm_wire_along_best_of_three_axes_300K_microohm_cm": 44, "current_weighted_mean_free_path_300K_nm": 4.9, "drude_lifetime_300K_fs": 8.6, "electronic_thermal_conductivity_by_wiedemann_franz_300K_W_per_m_K": 19, "plasma_energy_eV": 3.8, "plasma_energy_by_axis_eV": {"a": 3.6, "c": 4.3}, "root_mean_square_fermi_speed_1e6_m_per_s": 0.5, "states_of_both_spins_at_fermi_level_per_eV_per_atom": 0.35, "electron_phonon_coupling_lambda": 0.44, "transport_electron_phonon_coupling": 0.47, "phonon_energy_below_which_half_of_the_transport_coupling_lies_meV": 8.6, "phonon_energy_below_which_half_of_the_resistivity_at_77K_lies_meV": 7.2}, "ground_state": {"method": "r²SCAN", "program": "dft", "energy_above_hull_meV_per_atom": 19, "magnetic_order": "none"}, "notes_on_the_results": {"notes": ["A separate calculation in r²SCAN, without spin–orbit coupling, found an imaginary harmonic phonon, of 1.8i meV. That instability is slight enough to be an error of the meshes or the functional, but it makes these values less sure.", "The values aren't for the structure given, but for the one to which it relaxes again in PBEsol without spin–orbit coupling, where its volume is 1.4% smaller.", "In μΩ cm, the resistivity is 1207 times the transport coupling, λ_tr, over the square of the plasma energy in eV, times 0.98 for how fully 300 K excites the phonons, and times 1.02 for the rest: the current favours the states that scatter least, and the bands change within kT of the Fermi level. The rise with temperature and the value at 77 K are by Ziman's formula, which at 77 K lay 10 to 80% above the full Boltzmann equation in our tests.", "The wire is a square one along c, the best of three directions at right angles, whose walls scatter every electron diffusely. Wires in other directions may differ: in our two tests on cubic metals, they gave up to 7% more in NiAl, and about twice as much in ReO₃.", "The mean free path isn't scaled to the converged plasma energy, and its convergence with the mesh for the Fermi surface wasn't checked. With an eighth of the points on the mesh for the Fermi surface, the resistivity comes out within 1%, and the wire's differs by 1%. The full mesh's density of states is within 3% of the converged one. The phonons' own mesh wasn't refined. At q = (0.5, 0, 0), q = (0.5, 0, 0.5), q = (0.5, 0.5, 0) and q = (0.5, 0.5, 0.5) in the reciprocal axes of the cell that is given, where a distortion would double the primitive cell, the phonons are merely interpolated, so an instability there could be missed."]}, "run_times": {"this_property": ["PBEsol single point, 2 runs (7 atoms): 4 s (96 k-points) and 8 s (810 k-points) on 4 vCPUs (AMD EPYC).", "PBEsol relaxation (7 atoms, 384 k-points, 5 steps): 10 s on 4 vCPUs (AMD EPYC).", "PBEsol+SOC DFPT electron–phonon coupling with its ground state, Boltzmann resistivity and Eliashberg equations (7 atoms, 486 k-points, 18-point q-mesh, 9,216-point fine k- and q-mesh): 20 min on 60 vCPUs (Intel Xeon).", "Together these used 20 vCPU-hours."]}}